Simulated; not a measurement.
{"formula": "Sr2ZnSi2O7", "space_group": "P-42_1m", "property": "point defect", "of": {"defect": "Nd on Sr's site"}, "method": {"name": "r²SCAN supercell at one k-point, searched from several starting structures in PBEsol, corrected for its size, and set against HSE06's band edges, with the 4f electrons of Nd held in the core, as many as Nd³⁺ has", "program": "VASP 6.6.1, with our DFT code for the band edges and the permittivity, and pydefect 0.10.1 for the correction", "known_error": "This sort of defect wasn't checked systematically, but donors' levels deeper than 0.1 eV were 0.4 eV from measured ones on average, and anion vacancies' 0.6 eV; any level at which the 4f shell of Nd gains or loses an electron is missing, and so is any charge that needs one; formation energies were 0.5 eV off for Schottky and Frenkel pairs, nearly all in halides, and a like calculation of neutral oxygen vacancies was 0.8 eV off."}, "notes": ["Charges from +1 to −1 were calculated, in a supercell of 48 atoms whose images lie 9.5 Å apart. There, at one mean-value k-point, away from Γ, VASP relaxed eleven defect structures with PBEsol, and then, with r²SCAN, the best at each charge that the defect held. A relaxation stops, often at its first step in the second functional, once it is predicted to gain under 4 meV more in the first or 8 meV in the second, and that gain is counted. One that runs out of steps may have up to 50 meV left. The size correction (after Kumagai and Oba) uses a static permittivity of 6.9 to 8.8 by axis.", "The remaining notes are on the crystal's structure and ground state.", "The gap in r²SCAN is typically 20 to 30% too narrow, by our tests."], "caution": "Some of these results are doubtful; see the notes after them.", "structure": {"cell": {"a": 8.002, "c": 5.169}, "sites": [["Sr", "4e", 0.1655, 0.6655, 0.4931], ["Zn", "2a", 0, 0, 0], ["Si", "4e", 0.3613, 0.8613, 0.0529], ["O", "2c", 0, 0.5, 0.8393], ["O", "4e", 0.3603, 0.8603, 0.7432], ["O", "8f", 0.0799, 0.1903, 0.8012]], "relaxed_in": "r²SCAN", "starting_structure": "a calculated one from the Materials Project"}, "values": {"host_band_gap_eV": 5.81, "stable_charges": [1, 0], "further_charges_may_be_stable": true, "transition_levels": [{"charges": "+1/0", "above_valence_band_eV": 5.16, "below_conduction_band_eV": 0.65, "kind": "electron localised at the defect"}], "formation_energy_with_fermi_level_at_valence_band_top_eV": {"+1": -3.3, "0": 1.85, "-1": 8.23}, "formation_energy_with_fermi_level_in_mid_gap_eV": -0.4, "growth_for_these_energies": {"favours_the_defect": "most", "chemical_potentials_from_elements_at_0_K_eV": {"Nd": -4.54, "Sr": -3.71}, "in_equilibrium_with": ["elemental Zn", "solid Nd₂Si₂O₇ from the Materials Project"]}, "unpaired_electrons_outside_4f_shells": {"+1": 0, "0": 1}, "capture_of_a_carrier": {"charge_before": 0, "captures": "hole", "zero_phonon_line_eV": 5.16, "relaxation_energy_eV": 1.09, "mean_phonon_energy_meV": 60, "huang_rhys_factor": 18.1, "classical_barrier_to_nonradiative_capture_eV": 3.79, "emission_peak_if_radiative_eV": 4.07, "emission_width_at_300_K_eV": 0.67}}, "ground_state": {"method": "r²SCAN", "program": "our DFT code", "energy_above_hull_meV_per_atom": 0, "magnetic_order": "none"}, "notes_on_the_results": {"notes": ["Aligned by the mean electrostatic potential, HSE06's valence-band top lies 0.91 eV below r²SCAN's, and its conduction-band bottom 0.31 eV above r²SCAN's, whose gap is 4.59 eV with the supercell's settings. Unless it is said below, a deep level stays put while those edges move, so its depth changes by that edge's shift.", "At the level (+1/0) the electron is localised on a single Nd (one with 8 O neighbours). Its energy is taken from the orbital that it fills, in the distorted cell with that orbital empty, since r²SCAN would spread it out, and moves with the conduction-band bottom from r²SCAN to HSE06. It isn't known whether the defect can turn negative, since no starting structure put a second electron into the first one's distortion.", "At a charge of +1, it has 8 O at 2.44 to 2.64 Å, where Sr had 8 O at 2.55 to 2.78 Å. At a charge of 0 the defect has the localised electron. 81% of its orbital is on one Nd. The Nd's 8 bonds to O, of 2.44 to 2.64 Å, lengthen by between 0.07 and 0.14 Å.", "At a charge of −1 it or the atoms near it can rearrange, but the best such structure that was found misses being stable by 0.57 eV where it comes nearest: it has 6 O at 2.42 to 2.62 Å, where Sr had 8 O at 2.55 to 2.78 Å (of which 2 O are now 2.99 to 3.11 Å away), and lies 0.4 Å off the site.", "At a charge of 0 the defect can capture a hole from the valence-band top, which frees 5.16 eV. The atoms then move, by 2.1 amu^½ Å in mass-weighted distance, and give 1.09 eV to phonons, so the emission peaks at 4.07 eV. Of that relaxation, 0.53 eV is the correction for the cell's size, mostly for the ions' polarisation beyond it. The motion and its forces are only those within the cell. By the forces that set off that motion, the phonons' mean energy is 60 meV, and so the Huang–Rhys factor is 18. That makes the band 0.60 eV wide at half its height in the cold, and 0.67 eV at 300 K. The two states' parabolas cross 3.8 eV up, which is the classical barrier to capture without light. Any error in HSE06's gap passes into these energies. Stiff modes rule the phonons' mean energy, so the Huang–Rhys factor is a lower bound. This isn't the light of a transition within Nd's own d or f shells, which wasn't calculated. The hole is taken from its band's edge, though by this method it first traps itself in this crystal, by 0.59 eV, which would lower the zero-phonon line by as much. In our tests in GaN, this method's emission peaks were 0.15 to 0.9 eV too low.", "The 4f electrons of Nd are held in the core, so any band edge, level or trapping that they would bring is left out. At a charge of −1 the extra electrons spread widely from each of the search's usual starting structures that settled in PBEsol, whose conduction band lies too low. So four distorted starting structures were relaxed again at a k-point where that band lies 0.88 eV higher. The lowest structure that kept those electrons localised was relaxed in r²SCAN at the usual k-point, and kept them there too.", "O₂ is taken as no richer than at 1000 K and 1 bar, and all else is at 0 K. With the Fermi level less than 3.30 eV above the valence-band top its energy is below zero, so it would form until it had pushed the Fermi level back.", "Only the nearest neighbours are listed, so longer bonds may be left out. HSE06 often makes so wide a gap too narrow, by a few tenths of an eV or, in the widest, by over 2 eV, so levels may lie further from one edge or both than is given, and one just inside the true gap may be missed. The edges' error also passes into the formation energies of charged states, and of those with a shallow or localised carrier."]}, "run_times": {"this_property": ["Our DFT code, r²SCAN single point (24 atoms, 24 k-points): 7 s on 4 vCPUs (AMD EPYC 9R45).", "Our DFT code, HSE06 single point (24 atoms, 16 k-points): 37 s on 16 vCPUs (Intel Xeon).", "Our DFT code, r²SCAN single point with band energies (24 atoms, 54 k-points, bands at 4 k-points): 20 s on 4 vCPUs (Intel Xeon).", "Our DFT code, r²SCAN DFPT Γ-point phonons, permittivity and Born charges with their ground state (24 atoms, 24 k-points, further k-points of its own for the field's response): 2.5 min on 4 vCPUs (Intel Xeon 6975P-C).", "pydefect, finite-size charge corrections, 14 runs: 2 to 3 s each on 4 vCPUs (AMD EPYC), summing to 29 s.", "Its runs, timed or not, include those on the perfect crystal, and any on an element, but not those behind its hull of competing phases."]}}